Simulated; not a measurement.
{"formula": "Ni9Sn2S2", "space_group": "I-4m2", "property": "relaxed structure and formation energy", "method": {"name": "r²SCAN", "program": "dft", "known_error": "On alloys and other crystals with few anions or none in our tests, it missed measured formation enthalpies by 0.05 eV per atom and volumes by 1.5% on average. Its competing phases and elements may have used any of our builds. Put on one zero, their energies agreed within 0.13 meV per atom in nine of ten, but about one magnetic run in fifty ended in another state."}, "notes": ["A learned potential took the relaxation's first steps, and DFT finished it. No distortion of lower symmetry was looked for, except any that an order of spins or orbitals brings, so the crystal may be unstable against one.", "The values with spin–orbit coupling rest on a further run, with no atom moved. All the others leave it out.", "The hull is built from a list of measured and predicted phases of these elements, in the same method. Most of those were relaxed by a learned potential and then loosely by DFT, which in a few left the potential's cell as it was.", "In our tests the cohesive energies of 22 transition metals missed by 0.4 eV per atom on average, and a compound carries its elements' errors in proportion.", "The states at the Fermi level are averaged over about 0.1 eV.", "A label such as Ni1 counts that element's sites, in the structure's order.", "Our list of phases has no other structure of this formula, so none was compared.", "The relaxed crystal is itself among the listed phases, one from the Materials Project."], "structure": {"cell": {"a": 3.677, "c": 24.829}, "sites": [["Ni", "2a", 0, 0, 0], ["Ni", "4e", 0, 0, 0.1007], ["Ni", "4e", 0, 0, 0.25], ["Ni", "4e", 0, 0, 0.4009], ["Ni", "4f", 0, 0.5, 0.1774], ["Sn", "4f", 0, 0.5, 0.6747], ["S", "4f", 0, 0.5, 0.0501]], "relaxed_in": "r²SCAN", "before_relaxation": {"source": "a calculated one from the Materials Project", "space_group": "I-4m2", "cell": {"a": 3.711, "c": 25.161}, "sites": [["Ni", "2a", 0, 0, 0], ["Ni", "4e", 0, 0, 0.1008], ["Ni", "4e", 0, 0, 0.25], ["Ni", "4e", 0, 0, 0.4005], ["Ni", "4f", 0, 0.5, 0.1777], ["Sn", "4f", 0, 0.5, 0.6752], ["S", "4f", 0, 0.5, 0.0506]]}}, "values": {"formation_energy_eV_per_atom": -0.24, "energy_above_hull_meV_per_atom": 8, "cohesive_energy_eV_per_atom": 4.42, "band_gap_eV": 0.0, "states_at_fermi_level_per_eV_per_atom": 0.53, "unenhanced_sommerfeld_coefficient_mJ_per_K2_per_mol_of_atoms": 1.26, "density_g_per_cm3": 8.21, "volume_Å3_per_atom": 12.91, "magnetic_order": "none", "formation_energy_with_spin_orbit_eV_per_atom": -0.24, "band_gap_with_spin_orbit_eV": 0.0, "states_at_fermi_level_with_spin_orbit_per_eV_per_atom": 0.54, "dimensions_of_bonding": 3, "is_polar": false, "nearest_neighbours_Å": {"Ni–S": 2.2, "Ni–Ni": 2.5, "Ni–Sn": 2.6}, "neighbours": {"Ni1": "4 S at 2.22 Å and 2 Ni at 2.50 Å [NiS₄ tetrahedron]", "Ni2": "2 S at 2.23 Å (111° apart), 7 Ni (1 at 2.50, 4 at 2.60 and 2 at 2.65 Å) and 2 Sn at 2.60 Å", "Ni3": "8 Ni (4 at 2.57 and 4 at 2.60 Å) and 4 Sn at 2.62 Å [cuboctahedron]", "Ni4": "2 S at 2.20 Å (113° apart), 6 Ni (4 at 2.60 and 2 at 2.68 Å) and 2 Sn at 2.63 Å", "Ni5": "8 Ni (4 at 2.57, 2 at 2.65 and 2 at 2.68 Å) and 4 Sn at 2.60 Å [cuboctahedron]", "Sn": "12 Ni (6 at 2.60, 4 at 2.62 and 2 at 2.63 Å) [cuboctahedron]", "S": "6 Ni (2 at 2.20, 2 at 2.22 and 2 at 2.23 Å)"}, "shortest_distances_of_other_pairs_Å": {"Sn–Sn": 3.68}, "lowest_mixture_of_other_formulas": [{"formula": "Ni3S2", "space_group": "R32", "share_of_atoms": 0.385, "formation_energy_eV_per_atom": -0.432, "structure_is_from": "the Materials Project"}, {"formula": "Ni3Sn2", "space_group": "Pnma", "share_of_atoms": 0.385, "formation_energy_eV_per_atom": -0.215, "structure_is_from": "the Materials Project"}, {"formula": "Ni", "share_of_atoms": 0.231}], "energy_above_that_mixture_meV_per_atom": 8}, "measured": ["Measured on Ni9Sn2S2 (tetragonal, I4/mmm): density 7.992 g/cm³ (173 K, X-ray density)."], "notes_on_the_results": {"notes": ["Through its 4 S, Ni1 shares edges with 2 Ni, and corners with 16 Ni (Ni–S–Ni 108 to 180°). Through its 2 S, Ni2 shares an edge with 1 Ni, and corners with 8 Ni (Ni–S–Ni 72 to 180°). Through its 2 S, Ni4 shares corners with 10 Ni (Ni–S–Ni 72 to 113°). That count leaves out Sn.", "The formation energy is relative to ferromagnetic fcc Ni, grey Sn and orthorhombic S₈.", "No lower state came from starting with parallel or opposed spins. The first, coarse run had moments, which died in the relaxation."]}, "run_times": {"relaxation_and_ground_state": ["The learned potential PET-OMat, first guess at the structure, which DFT may not use (13 atoms): 13 s on 4 vCPUs (AMD EPYC).", "r²SCAN single point, 10 runs (13 atoms): from 17 s (200 k-points, light settings) to 50 s (200 k-points, spin-polarised, light settings) on 4 vCPUs (AMD EPYC), summing to 5.5 min.", "r²SCAN single point, 2 runs (26 atoms, 100 k-points, spin-polarised, light settings): 22 to 31 s each on 16 vCPUs (AMD EPYC).", "r²SCAN relaxation, 2 runs (13 atoms, 256 k-points, spin-polarised, 5 steps): 27 to 29 s each on 16 vCPUs (AMD EPYC).", "r²SCAN single point with band energies (13 atoms, 256 k-points, bands at 152 k-points): 17 s on 16 vCPUs (AMD EPYC).", "r²SCAN single point with density of states (13 atoms, 144 k-points, 1,152-point k-mesh for the density of states): 16 s on 16 vCPUs (AMD EPYC).", "r²SCAN+SOC single point with density of states (13 atoms, 144 k-points, 1,152-point k-mesh for the density of states): 51 s on 16 vCPUs (AMD EPYC).", "Together these used 75 vCPU-minutes."]}}